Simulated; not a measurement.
{"formula": "Cs3Pb2PaO6", "space_group": "P-3m1", "property": "Bader charges", "method": {"name": "r²SCAN, with Bader's analysis of the density", "program": "our DFT code", "known_error": "In our tests on over 100 crystals, our DFT code's and VASP's mean charges of an element differed by 0.01 e in the median, and by about 0.3 e at most, in perchlorates, where our DFT code's match a calculation with all the electrons."}, "notes": ["A Bader charge is not an oxidation state: in a salt it's usually smaller, and in an alloy it also counts how the atoms share the space.", "Our own script averages the atoms' charges, and gives any maximum of the density on a bond between two like atoms of a non-metal or metalloid to those atoms.", "The values leave out spin–orbit coupling.", "The remaining notes are on the crystal's structure and ground state.", "Few compounds of Pa have been made, so a missing competing phase is likelier than usual.", "Where empty 5f levels set the gap, that in r²SCAN can be far narrower than a hybrid functional's, and we haven't tested it against measurement.", "With spin–orbit coupling a gap in r²SCAN is usually too narrow, so it needn't be nearer the real one than the gap without."], "structure": {"cell": {"a": 6.372, "c": 7.892}, "sites": [["Cs", "1a", 0, 0, 0], ["Cs", "2d", "1/3", "2/3", 0.3365], ["Pb", "2d", "1/3", "2/3", 0.7992], ["Pa", "1b", 0, 0, 0.5], ["O", "6i", 0.1622, 0.8378, 0.6598]], "relaxed_in": "r²SCAN", "starting_structure": "a calculated one from the Alexandria database"}, "values": {"mean_charges_e": {"Cs": 0.82, "Pb": 1.11, "Pa": 2.94, "O": -1.27}, "mean_basin_volumes_Å3": {"Cs": 34.4, "Pb": 32.2, "Pa": 15.6, "O": 15.7}}, "ground_state": {"method": "r²SCAN", "program": "our DFT code", "energy_above_hull_meV_per_atom": 0, "magnetic_order": "none"}, "run_times": {"this_property": ["Our DFT code, r²SCAN single point with Bader charges (12 atoms, 144 k-points): 28 s on 4 vCPUs (Intel Xeon)."]}}